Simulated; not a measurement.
{"formula": "La4FeSn8", "space_group": "Pmm2", "property": "relaxed structure and formation energy", "method": {"name": "r²SCAN", "program": "dft", "known_error": "On magnetic metals in our tests, it missed measured formation enthalpies by 0.08 eV per atom and volumes by 2% on average. Its competing phases and elements may have used any of our builds. Put on one zero, their energies agreed within 0.13 meV per atom in nine of ten, but about one magnetic run in fifty ended in another state."}, "notes": ["A learned potential took the relaxation's first steps, and DFT finished it. No distortion of lower symmetry was looked for, except any that an order of spins or orbitals brings, so the crystal may be unstable against one.", "The values with spin–orbit coupling rest on a further run, with no atom moved and the spins started along c. All the others leave it out.", "The hull is built from a list of measured and predicted phases of these elements, in the same method. Most of those were relaxed by a learned potential and then loosely by DFT, which in a few left the potential's cell as it was.", "In our tests the cohesive energies of 22 transition metals missed by 0.4 eV per atom on average, and a compound carries its elements' errors in proportion.", "The states at the Fermi level are averaged over about 0.1 eV.", "A label such as La1 counts that element's sites, in the structure's order.", "The formation energy is relative to double hcp La, ferromagnetic bcc Fe and grey Sn.", "Our list of phases has no other structure of this formula, so none was compared.", "r²SCAN puts the magnetic metals Cr, Fe and Co too low in energy beside many of their compounds, so one that has been made can seem unstable, most of all where that element is among its competing phases. In our tests, the formation energies of CoSb, Co₂P, Zr₂Co, HfCo₂, FeGe, FeSi and Cr₃Si lay about 0.1 to 0.2 eV per atom above measured ones, but those of Pt's alloys with Cr or Fe (CrPt₃, FePt, FePt₃ and Fe₃Pt) lay about as far below. r²SCAN puts grey tin, the reference for Sn, about 0.1 eV per atom too far below white tin, the metal (against the real difference in Mehl et al., arXiv:2010.07168). So a metal's formation energy can be about 0.1 eV too high for each Sn atom, as our fit to measured intermetallics also finds, with a wide scatter. That changes its energy above the hull only where elemental Sn is a competing phase.", "r²SCAN can give a metal moments that are too large, or that the real one lacks, and can choose the wrong order."], "values": {"formation_energy_eV_per_atom": -0.631, "energy_above_hull_meV_per_atom": 39, "cohesive_energy_eV_per_atom": 4.21, "band_gap_eV": 0.0, "states_at_fermi_level_per_eV_per_atom": 0.4, "unenhanced_sommerfeld_coefficient_mJ_per_K2_per_mol_of_atoms": 0.95, "density_g_per_cm3": 7.01, "volume_Å3_per_atom": 28.45, "magnetic_order": "antiferromagnetic", "kind_of_order_is_decided_in_this_method": true, "net_moment_μB_per_formula_unit": 0.0, "formation_energy_with_spin_orbit_eV_per_atom": -0.635, "band_gap_with_spin_orbit_eV": 0.0, "states_at_fermi_level_with_spin_orbit_per_eV_per_atom": 0.41, "dimensions_of_bonding": 3, "is_polar": true, "nearest_neighbours_Å": {"Fe–Sn": 2.57, "Sn–Sn": 2.96, "La–Sn": 3.31}, "neighbours": {"La1 and La2": "10 Sn at 3.31 to 3.65 Å", "La3": "10 Sn at 3.34 to 3.60 Å", "La4": "10 Sn at 3.41 to 3.78 Å and 4 Fe at 3.56 Å", "Fe": "5 Sn (1 at 2.57, 2 at 2.58 and 2 at 2.62 Å) and 4 La at 3.56 Å", "Sn1 and Sn8": "4 Sn at 3.23 Å and 4 La at 3.43 to 3.48 Å", "Sn2": "1 Fe at 2.57 Å, 2 Sn at 2.96 Å and 6 La (4 at 3.41 and 2 at 3.50 Å)", "Sn3 and Sn7": "2 Sn at 2.96 Å (99° apart) and 6 La at 3.34 to 3.65 Å", "Sn4 and Sn6": "2 Fe at 2.58 to 2.62 Å (122 to 125° apart), 4 Sn at 3.23 Å and 4 La at 3.32 to 3.59 Å", "Sn5": "2 Sn at 2.96 Å (99° apart) and 6 La (4 at 3.31 and 2 at 3.78 Å)"}, "lowest_mixture_of_other_formulas": [{"formula": "La3Sn5", "space_group": "Fdd2", "share_of_atoms": 0.492, "formation_energy_eV_per_atom": -0.801, "structure_is_by_analogy": true}, {"formula": "La2Sn5", "space_group": "Cmmm", "share_of_atoms": 0.431, "formation_energy_eV_per_atom": -0.641, "structure_is_from": "the Materials Project"}, {"formula": "Fe", "share_of_atoms": 0.077}], "energy_above_that_mixture_meV_per_atom": 39}, "structure": {"cell": {"a": 4.504, "b": 4.633, "c": 17.727}, "sites": [["La", "1a", 0, 0, 0], ["La", "1b", 0, 0.5, 0.4984], ["La", "1c", 0.5, 0, 0.2067], ["La", "1d", 0.5, 0.5, 0.7074], ["Fe", "1a", 0, 0, 0.7918], ["Sn", "1a", 0, 0, 0.3559], ["Sn", "1a", 0, 0, 0.6467], ["Sn", "1b", 0, 0.5, 0.1595], ["Sn", "1b", 0, 0.5, 0.8605], ["Sn", "1c", 0.5, 0, 0.5387], ["Sn", "1c", 0.5, 0, 0.8624], ["Sn", "1d", 0.5, 0.5, 0.0512], ["Sn", "1d", 0.5, 0.5, 0.349]], "relaxed_in": "r²SCAN", "before_relaxation": {"source": "a calculated one from the Alexandria database", "space_group": "Pmm2", "cell": {"a": 4.565, "b": 4.679, "c": 17.124}, "sites": [["La", "1a", 0, 0, 0], ["La", "1b", 0, 0.5, 0.4953], ["La", "1c", 0.5, 0, 0.1999], ["La", "1d", 0.5, 0.5, 0.7019], ["Fe", "1a", 0, 0, 0.7953], ["Sn", "1a", 0, 0, 0.3504], ["Sn", "1a", 0, 0, 0.6462], ["Sn", "1b", 0, 0.5, 0.1617], ["Sn", "1b", 0, 0.5, 0.8574], ["Sn", "1c", 0.5, 0, 0.5306], ["Sn", "1c", 0.5, 0, 0.8585], ["Sn", "1d", 0.5, 0.5, 0.0418], ["Sn", "1d", 0.5, 0.5, 0.3449]]}}, "run_times": {"relaxation_and_ground_state": ["The learned potential PET-OMat, first guess at the structure, which DFT may not use (13 atoms): 14 s on 4 vCPUs (Intel Xeon).", "r²SCAN single point, 2 runs (13 atoms): 39 s (140 k-points, light settings) and 50 s (32 k-points, spin-polarised) on 4 vCPUs.", "r²SCAN single point, 11 runs (spin-polarised): from 16 s (13 atoms, 140 k-points, light settings) to 5.0 min (26 atoms, 112 k-points) on 16 vCPUs, summing to 9.6 min.", "r²SCAN relaxation, 2 runs (spin-polarised): 39 s (13 atoms, 112 k-points, 7 steps) and 2.7 min (26 atoms, 56 k-points, 9 steps) on 16 vCPUs (AMD EPYC).", "r²SCAN single point with band energies (26 atoms, 112 k-points, bands at 79 k-points, spin-polarised): 2.7 min on 16 vCPUs (AMD EPYC).", "r²SCAN single point with density of states (26 atoms, 35 k-points, 280-point k-mesh for the density of states, spin-polarised): 2.1 min on 16 vCPUs (Intel Xeon).", "r²SCAN+SOC single point with density of states (26 atoms, 35 k-points, 280-point k-mesh for the density of states): 4.0 min on 16 vCPUs (AMD EPYC).", "Together these used 5.9 vCPU-hours."]}}